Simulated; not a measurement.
{"formula": "CsPbDyI6", "space_group": "P312", "property": "Bader charges", "method": {"name": "r²SCAN+rVV10, with Bader's analysis of the density", "program": "our DFT code", "known_error": "In our tests on ten compounds of lanthanides with 4f in the core, our DFT code's charge on the lanthanide was 0.03 to 0.08 e higher than VASP's, and no other element's differed by more."}, "notes": ["A Bader charge is not an oxidation state: in a salt it's usually smaller, and in an alloy it also counts how the atoms share the space.", "Our own script averages the atoms' charges, and gives any maximum of the density on a bond between two like atoms of a non-metal or metalloid to those atoms.", "The values leave out spin–orbit coupling.", "The remaining notes are on the crystal's structure and ground state.", "Dy is calculated as trivalent, with its 4f electrons held in the core, so their moment and levels are left out. Its PAW file is pslibrary's, regenerated with an added f projector that was set by agreement with VASP.", "The gap in r²SCAN+rVV10 is usually too narrow, but the 4f levels that are left out, above all Pr's and Tb's, can really lie inside a wide gap, and make the real one narrower still.", "With spin–orbit coupling a gap in r²SCAN+rVV10 is usually too narrow, so it needn't be nearer the real one than the gap without.", "The ground state's values with spin–orbit coupling are our DFT code's without it, plus the changes that VASP finds in r²SCAN, since our DFT code can't add it with our PAW files that hold 4f electrons in the core."], "caution": "The crystal's structure or ground state is in some doubt; see the notes after the results.", "values": {"mean_charges_e": {"Cs": 0.84, "Pb": 1.03, "Dy": 1.91, "I": -0.63}, "mean_basin_volumes_Å3": {"Cs": 41.5, "Pb": 26.9, "Dy": 17.4, "I": 55.8}}, "structure": {"cell": {"a": 8.137, "c": 7.827}, "sites": [["Cs", "1a", 0, 0, 0], ["Pb", "1d", "1/3", "2/3", 0.5], ["Dy", "1f", "2/3", "1/3", 0.5], ["I", "6l", 0.3903, 0.0175, 0.7317]], "relaxed_in": "r²SCAN+rVV10", "starting_structure": "a calculated one from the Alexandria database"}, "ground_state": {"method": "r²SCAN+rVV10", "program": "our DFT code", "energy_above_hull_meV_per_atom": 46, "magnetic_order_without_4f_moments": "none"}, "notes_on_the_results": {"notes": ["The basins leave out 6% of the cell, where the density is under 0.001 electrons per bohr³.", "The remaining notes are on the crystal's structure and ground state.", "The ground state's band edges weren't searched for again with spin–orbit coupling, so its gap with that may be too wide."]}, "run_times": {"this_property": ["Our DFT code, r²SCAN+rVV10 single point with Bader charges (9 atoms, 96 k-points): 58 s on 4 vCPUs (Intel Xeon)."]}}